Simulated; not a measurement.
{"formula": "CuSbS3", "space_group": "R-3", "property": "surface energy and band edges", "of": {"face": "(1 1 -2 0)", "termination": "S, with 2 S at 1.10 Å and Cu2Sb2 at 2.20 Å beneath it as cut"}, "method": {"name": "r²SCAN+rVV10 on a slab, with HSE06 for the band edges that are marked so", "program": "dft", "known_error": "In our tests on ten faces, ionisation energies were on average 0.4 eV off in HSE06 and 0.8 in r²SCAN, and up to 1.1 and 1.7 too low (MgO), and seven faces' affinities 0.3 and 0.4 eV off on average, and up to 0.9 and 1.2; the surface energy is untested."}, "notes": ["The band edges are the crystal's own, and leave out the face's states in the gap.", "Layers, chains or molecules can stay where the learned potential left them, with forces under the limit, so the outer atoms' moves are unsure.", "The cut isn't flat, but goes round some atoms.", "The cut breaks 12.1 Sb–S (2.54 Å) bonds per nm², for the two new faces together.", "The slab is bare and stoichiometric. A learned potential (PET-OMat) chose its cut and starting positions, from which r²SCAN+rVV10 relaxed it, with its middle held. A reconstruction may have been missed.", "The values leave out spin–orbit coupling.", "The remaining notes are on the crystal's structure and ground state.", "r²SCAN+rVV10 puts Cu's and Ag's filled d levels too high, so such a compound's gap is typically 0.6 to 1.1 eV too narrow, and can close."], "caution": "Some of these results are doubtful; see the notes after them.", "structure": {"cell": {"a": 6.282, "c": 18.16}, "sites": [["Cu", "6c", 0, 0, 0.0752], ["Sb", "6c", 0, 0, 0.3345], ["S", "18f", 0.0033, 0.3522, 0.9168]], "relaxed_in": "r²SCAN+rVV10", "starting_structure": "a calculated one from the Alexandria database", "slab": {"atoms": 60, "thickness_A": 18.8, "surface_cell": {"a": 7.06, "b": 9.45, "gamma": 81.1}}}, "values": {"surface_energy_J_per_m2": 0.57, "ionisation_energy_eV": 5.81, "electron_affinity_eV": 5.52, "ionisation_energy_hse06_eV": 6.44, "electron_affinity_hse06_eV": 5.56, "filled_surface_states_above_valence_top_eV": 0.39, "tensile_surface_stress_averaged_over_directions_N_per_m": 0.0, "outer_atoms_move_out_from_slab_middle_A": {"S": 0.0}}, "ground_state": {"method": "r²SCAN+rVV10", "program": "dft", "energy_above_hull_meV_per_atom": 38, "magnetic_order": "none"}, "notes_on_the_results": {"notes": ["Relaxing forms new S–S bonds of 2.03 Å.", "It moves S atoms by up to 1.8 Å, so the values are of a face that has rearranged, and may no longer end as it was cut."]}, "run_times": {"this_property": ["The learned potential PET-OMat, first guess at the structure, which DFT may not use (10 atoms): 12 s on 4 vCPUs (AMD EPYC).", "The learned potential PET-OMat, screening and relaxations of candidate slabs, 3 runs (at most 128 atoms): from 50 s (1 face) to 5.3 min (13 faces) on 16 vCPUs (AMD EPYC), summing to 7.5 min.", "r²SCAN+rVV10 relaxation in a fixed cell (30 atoms, 16 k-points, cell with vacuum, 5 steps): 41 s on 4 vCPUs (Intel Xeon 6975P-C).", "r²SCAN+rVV10 relaxation in a fixed cell, 5 runs (cell with vacuum): from 16 s (40 atoms, 16 k-points, 2 steps) to 1.7 min (60 atoms, 12 k-points, 7 steps) on 16 vCPUs (Intel Xeon), summing to 4.6 min.", "r²SCAN+rVV10 single point, 4 runs: from 24 s (10 atoms, 150 k-points) to 36 s (30 atoms, 25 k-points, cell with vacuum) on 4 vCPUs (Intel Xeon), summing to 2.0 min.", "r²SCAN+rVV10 single point, 8 runs: from 10 s (40 atoms, 25 k-points, cell with vacuum) to 62 s (50 atoms, 20 k-points, cell with vacuum) on 16 vCPUs (Intel Xeon), summing to 3.7 min.", "r²SCAN+rVV10 single point with band energies, 3 runs (cell with vacuum): from 22 s (40 atoms, 25 k-points, bands at 8 k-points) to 1.8 min (60 atoms, 12 k-points, bands at 17 k-points) on 16 vCPUs (Intel Xeon), summing to 3.7 min.", "r²SCAN+rVV10 single point with band energies, 2 runs (10 atoms, bands at 1 k-point): 12 s (81 k-points) and 12 s (98 k-points) on 4 vCPUs (Intel Xeon).", "HSE06 single point with band energies, 2 runs (10 atoms, 81 k-points): 17 s (bands at 3 k-points) and 29 s (bands at 2 k-points) on 16 vCPUs.", "HSE06 single point (10 atoms, 81 k-points): 33 s on 16 vCPUs (Intel Xeon).", "HSE06 single point, 3 runs (cell with vacuum): from 60 s (30 atoms, 9 k-points) to 2.6 min (40 atoms, 6 k-points) on 16 vCPUs (Intel Xeon), summing to 5.7 min.", "Together these used 7.3 vCPU-hours.", "These runs were for 3 cuts of its faces together."]}}